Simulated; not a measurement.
{"material": "amorphous SiO₂/largely crystalline HfO₂ with an oxide layer of 75% In and 25% Ta", "family": "dipole layers between amorphous silica and largely crystalline hafnia", "design": {"dopant": "Ta", "codopant": "In", "share": 75}, "added_cations_1e14_per_cm2": {"In": 5.44, "Ta": 1.81}, "method": "Learned potentials made this structure. NEP89 quenched the two films, and PET-MAD relaxed them, and then, with every mass set to 25 u, melted the middle of the stack at 5000 K, held it at 3200 K for 4.5 ps, cooled it to 1400 K in 9 ps and then to 100 K, and relaxed it. r²SCAN at 500 eV (PAW, Γ point, dipole correction) then relaxed it for up to 12 steps, towards 0.12 eV/Å. Atoms tagged 0 stayed where the potentials put them, and those tagged 2 moved as one body. The undoped stacks' and crystalline oxides' values were calculated beforehand in the DFT code, with the same PAW files. A threshold shift is the vacuum step of a blank, which is the same stack with a layer of HfO₂, less this stack's.", "check_against_measurements": "This method missed its check: for six elements, differences between mean shifts were 0.32 V off, where 0.25 was allowed and predicting no change gives 0.44. That supports a large change's direction, and not its size. The other quantities are unchecked. No measured shift was compared for In.", "limits": "There is no silicon channel, gate metal or fixed charge, and the layer was put at the interface by hand. The potentials have no explicit long-range electrostatics. PET-MAD's energies favour large dipoles more than r²SCAN's do, so it probably exaggerates differences between layers. The slab's free faces can set its gap. The melt's height is fixed by an assumed volume for each oxide, which the added thickness mostly repeats.", "note": "This is one small glass. Its step scatters from glass to glass by 0.6 to 1.2 V, depending on the layer, so only the mean of many is a prediction. A state's shares are as the DFT code divides it among the atoms, and another division would give other shares.", "zero_of_the_shifts": "The blank only adds HfO₂ to HfO₂, which should shift nothing, yet its vacuum step lies 0.26 ± 0.05 V from that of the stack with no layer, for an unknown cause. So the zero of these shifts is unsure by about that much, and those from the blank were mostly more negative than the measured ones. This layer's mean shift is negative from the blank and positive from the stack with no layer, so the calculation doesn't show which way it moves a threshold.", "threshold_shift_of_all_cells_V": {"mean": -0.159, "standard_error": 0.066, "cells": 127, "mean_from_the_stack_with_no_layer": 0.106}, "r2SCAN": {"vacuum_step_hafnia_less_silica_eV": -1.494, "slab_gap_eV": 3.091, "highest_filled_state_shares": {"Si": 0.0, "O": 0.95, "Hf": 0.05, "Ta": 0.0, "In": 0.0}, "lowest_empty_state_shares": {"Si": 0.02, "O": 0.54, "Hf": 0.06, "Ta": 0.02, "In": 0.36}, "threshold_shift_V": -0.527, "largest_force_left_eV_per_angstrom": 0.08, "dopants": {"In": {"effective_coordination_number": 4.36, "oxygen_bond_angstrom": 2.107, "share_of_its_oxygens_on_Si": 0.3, "share_of_its_oxygens_on_Hf": 0.7}, "Ta": {"effective_coordination_number": 4.7, "oxygen_bond_angstrom": 1.931, "share_of_its_oxygens_on_Si": 0.1, "share_of_its_oxygens_on_Hf": 0.9}}, "Si_O_Si_bridges": 43, "oxygens_on_one_Si": 10, "O_O_bonds": 0}, "structure_from_the_learned_potentials": {"cell_angstrom": [10.5, 10.5, 29.0], "elements": "Si O O Si O O Si O O O O O O O O O O O Si Si O Si O O O O Si Si O O Si O O Si Si O Si O Si Si O O O O Si Si O O O O O O O Si Si O O O Si Si Si O O Si O O O Si O O O Si O Hf Hf O Hf O O O Hf O O Hf O O O O O O Hf Hf Hf O O O O Hf O Hf Hf O O Hf Hf O O Hf O Hf Hf O Hf O Hf O Hf O O O O O Hf O O Hf O O O Hf O O O O O O O O O O O Hf O Hf O O O Ta O In In In O Ta O O In In O O O In O O O O", "tags": "1101100101110010011011110110010001000101000001111001001000110110100010101112221221122122211212112222111212211222211211112211221211212112212211121111111111111111111111", "positions_angstrom": [[2.995, 8.387, 10.286], [3.368, 7.13, 9.352], [6.627, 9.704, 5.352], [8.36, 9.65, 13.037], [5.916, 7.981, 15.285], [6.718, 4.893, 7.546], [4.509, 2.993, 8.259], [5.882, 2.922, 9.108], [7.6, 8.615, 7.644], [7.562, 1.564, 11.163], [5.045, 5.805, 10.998], [6.696, 10.05, 9.685], [5.556, 5.339, 5.209], [1.045, 4.351, 5.87], [3.871, 9.667, 9.795], [8.348, 3.036, 8.209], [1.243, 9.675, 5.483], [7.417, 4.812, 10.084], [0.667, 5.699, 10.894], [0.204, 8.68, 6.26], [3.397, 7.761, 11.769], [6.482, 0.32, 11.121], [9.421, 0.292, 12.504], [0.132, 6.787, 9.804], [4.457, 6.346, 7.328], [9.802, 3.21, 16.051], [3.625, 6.114, 11.733], [7.862, 9.688, 6.429], [9.864, 2.401, 6.172], [0.175, 4.247, 10.418], [4.021, 10.445, 8.369], [7.293, 3.114, 5.761], [2.915, 6.08, 5.236], [0.803, 2.829, 9.888], [3.371, 5.82, 8.391], [4.822, 3.277, 6.68], [7.117, 3.914, 8.79], [5.046, 0.869, 11.477], [1.555, 5.878, 6.125], [6.667, 6.05, 10.873], [3.652, 4.265, 8.809], [3.831, 10.454, 5.248], [1.917, 5.953, 7.706], [3.85, 1.557, 8.458], [6.113, 4.17, 6.207], [9.096, 1.655, 11.666], [6.94, 7.399, 9.993], [9.103, 5.671, 14.813], [7.01, 9.669, 12.158], [1.891, 1.73, 6.101], [5.171, 9.845, 7.387], [2.115, 2.335, 10.709], [8.015, 0.734, 6.918], [0.844, 2.901, 6.606], [3.448, 4.127, 14.25], [9.223, 9.119, 5.751], [2.683, 10.059, 7.533], [0.941, 3.118, 8.219], [0.114, 8.381, 9.405], [7.573, 8.728, 9.286], [2.395, 0.167, 6.046], [2.281, 5.567, 10.987], [2.44, 0.056, 13.626], [8.362, 2.306, 6.738], [1.436, 8.893, 10.241], [4.749, 7.971, 5.33], [0.517, 7.113, 5.868], [4.431, 6.442, 5.714], [9.127, 8.91, 9.822], [0.293, 8.938, 7.866], [10.083, 1.83, 10.397], [5.069, 9.499, 5.788], [0.169, 3.931, 20.05], [5.931, 2.249, 19.524], [8.856, 1.619, 15.126], [3.675, 9.209, 21.972], [4.792, 7.461, 22.26], [6.157, 0.458, 23.733], [10.137, 7.507, 20.126], [3.674, 5.714, 21.972], [4.79, 0.46, 22.258], [5.386, 0.363, 15.373], [10.29, 9.391, 18.172], [7.456, 9.203, 23.361], [3.675, 2.212, 21.97], [0.164, 1.906, 18.021], [8.925, 5.707, 21.972], [6.202, 2.204, 21.774], [8.6, 0.454, 23.783], [9.434, 5.982, 18.143], [5.375, 2.307, 15.559], [2.207, 9.208, 23.365], [0.575, 5.763, 19.326], [3.351, 3.962, 23.784], [5.116, 3.992, 20.034], [6.614, 5.221, 17.19], [8.6, 3.952, 23.782], [4.79, 3.962, 22.258], [8.605, 7.456, 23.789], [7.452, 2.203, 23.359], [5.21, 6.226, 15.999], [2.781, 9.279, 16.798], [3.37, 6.588, 15.345], [2.204, 2.21, 23.36], [1.101, 9.208, 19.651], [0.908, 3.96, 23.734], [8.927, 9.203, 21.972], [8.795, 7.934, 18.486], [5.152, 2.045, 17.598], [10.044, 7.455, 22.264], [10.04, 3.955, 22.259], [0.956, 9.199, 21.781], [7.455, 5.704, 23.361], [2.355, 0.279, 19.341], [6.031, 9.062, 19.669], [3.356, 7.462, 23.791], [1.249, 2.119, 19.687], [1.382, 5.324, 17.428], [1.106, 8.237, 15.376], [5.109, 0.457, 20.038], [6.203, 9.202, 21.777], [6.163, 7.456, 23.734], [1.359, 3.207, 16.753], [0.083, 0.52, 15.24], [6.158, 3.958, 23.732], [2.204, 5.71, 23.364], [1.877, 7.454, 18.952], [0.952, 2.204, 21.776], [7.93, 9.704, 19.324], [9.034, 0.736, 18.531], [6.203, 5.705, 21.776], [5.614, 9.578, 17.7], [0.953, 5.704, 21.778], [7.811, 2.179, 19.17], [10.349, 0.496, 20.194], [3.351, 0.461, 23.783], [8.924, 2.203, 21.968], [4.664, 4.316, 15.368], [0.913, 7.455, 23.74], [0.909, 0.46, 23.734], [7.076, 7.306, 19.249], [2.406, 7.186, 16.902], [4.743, 7.605, 20.193], [10.041, 0.454, 22.259], [2.44, 3.049, 18.439], [2.031, 3.933, 14.975], [7.186, 2.805, 15.104], [6.675, 9.502, 16.014], [8.093, 8.408, 16.702], [10.354, 7.188, 14.176], [3.792, 0.372, 17.775], [8.793, 4.779, 12.95], [0.049, 5.916, 12.405], [1.754, 10.244, 15.3], [7.279, 5.953, 12.352], [3.606, 5.25, 13.101], [8.536, 4.804, 16.611], [5.582, 5.86, 19.308], [8.072, 0.715, 16.747], [2.466, 1.338, 16.255], [7.885, 10.261, 14.492], [3.245, 1.406, 12.18], [3.997, 2.634, 13.766], [9.171, 2.748, 12.927], [9.059, 8.255, 13.122], [4.284, 6.562, 17.697]]}, "structure_after_r2SCAN": {"cell_angstrom": [10.5, 10.5, 29.0], "elements": "Si O O Si O O Si O O O O O O O O O O O Si Si O Si O O O O Si Si O O Si O O Si Si O Si O Si Si O O O O Si Si O O O O O O O Si Si O O O Si Si Si O O Si O O O Si O O O Si O Hf Hf O Hf O O O Hf O O Hf O O O O O O Hf Hf Hf O O O O Hf O Hf Hf O O Hf Hf O O Hf O Hf Hf O Hf O Hf O Hf O O O O O Hf O O Hf O O O Hf O O O O O O O O O O O Hf O Hf O O O Ta O In In In O Ta O O In In O O O In O O O O", "tags": "1101100101110010011011110110010001000101000001111001001000110110100010101112221221122122211212112222111212211222211211112211221211212112212211121111111111111111111111", "positions_angstrom": [[2.992, 8.467, 10.241], [3.293, 7.17, 9.325], [6.627, 9.704, 5.352], [8.501, 9.905, 12.881], [6.15, 8.436, 15.04], [6.718, 4.893, 7.546], [4.509, 2.993, 8.259], [5.878, 2.939, 9.113], [7.6, 8.615, 7.644], [7.667, 1.746, 11.035], [5.069, 5.913, 10.743], [6.772, 10.161, 9.608], [5.556, 5.339, 5.209], [1.045, 4.351, 5.87], [3.923, 9.706, 9.795], [8.348, 3.036, 8.209], [1.243, 9.675, 5.483], [7.449, 4.855, 10.05], [0.694, 5.783, 10.918], [0.204, 8.68, 6.26], [3.458, 7.893, 11.705], [6.588, 0.501, 11.001], [9.598, 0.428, 12.242], [0.172, 6.874, 9.827], [4.457, 6.346, 7.328], [10.04, 3.688, 15.748], [3.721, 6.276, 11.585], [7.862, 9.688, 6.429], [9.864, 2.401, 6.172], [0.231, 4.351, 10.384], [4.021, 10.445, 8.369], [7.293, 3.114, 5.761], [2.915, 6.08, 5.236], [0.884, 2.951, 9.854], [3.371, 5.82, 8.391], [4.822, 3.277, 6.68], [7.117, 3.914, 8.79], [5.152, 1.074, 11.298], [1.555, 5.878, 6.125], [6.697, 6.111, 10.8], [3.652, 4.265, 8.809], [3.831, 10.454, 5.248], [1.917, 5.953, 7.706], [3.85, 1.557, 8.458], [6.113, 4.17, 6.207], [9.212, 1.814, 11.5], [7.019, 7.483, 9.994], [9.097, 6.106, 14.743], [7.102, 9.89, 12.082], [1.891, 1.73, 6.101], [5.171, 9.845, 7.387], [2.202, 2.521, 10.681], [8.015, 0.734, 6.918], [0.844, 2.901, 6.606], [3.689, 4.433, 14.079], [9.223, 9.119, 5.751], [2.683, 10.059, 7.533], [0.941, 3.118, 8.219], [0.132, 8.453, 9.415], [7.619, 8.805, 9.273], [2.395, 0.167, 6.046], [2.308, 5.647, 11.063], [2.641, 0.348, 13.475], [8.362, 2.306, 6.738], [1.45, 9.002, 10.227], [4.749, 7.971, 5.33], [0.517, 7.113, 5.868], [4.431, 6.442, 5.714], [9.159, 9.01, 9.818], [0.293, 8.938, 7.866], [10.183, 1.923, 10.238], [5.069, 9.499, 5.788], [0.448, 4.529, 19.748], [6.197, 2.882, 19.217], [9.122, 2.075, 14.825], [3.959, 9.847, 21.653], [5.076, 8.098, 21.942], [6.441, 1.095, 23.414], [10.409, 8.148, 19.812], [3.957, 6.352, 21.654], [5.074, 1.097, 21.939], [5.636, 0.87, 15.075], [10.564, 10.012, 17.837], [7.74, 9.841, 23.043], [3.959, 2.849, 21.652], [0.396, 2.511, 17.757], [9.209, 6.344, 21.654], [6.485, 2.841, 21.456], [8.884, 1.091, 23.464], [9.673, 6.558, 17.893], [5.741, 2.798, 15.294], [2.491, 9.845, 23.046], [0.832, 6.36, 19.048], [3.635, 4.599, 23.466], [5.364, 4.602, 19.738], [6.816, 5.678, 17.022], [8.884, 4.59, 23.463], [5.074, 4.6, 21.94], [8.888, 8.093, 23.47], [7.736, 2.84, 23.04], [5.442, 6.655, 15.707], [2.998, 9.744, 16.594], [3.636, 7.049, 15.066], [2.488, 2.848, 23.042], [1.366, 9.792, 19.319], [1.192, 4.598, 23.416], [9.21, 9.841, 21.653], [9.062, 8.534, 18.179], [5.443, 2.571, 17.307], [10.328, 8.093, 21.945], [10.324, 4.592, 21.94], [1.239, 9.836, 21.462], [7.739, 6.342, 23.043], [2.621, 0.862, 19.062], [6.302, 9.683, 19.37], [3.64, 8.1, 23.472], [1.518, 2.694, 19.4], [1.616, 5.845, 17.158], [1.272, 8.605, 15.182], [5.399, 1.086, 19.737], [6.487, 9.839, 21.458], [6.447, 8.093, 23.416], [1.601, 3.681, 16.484], [0.274, 0.956, 14.996], [6.442, 4.596, 23.414], [2.488, 6.348, 23.046], [2.139, 8.005, 18.675], [1.235, 2.841, 21.458], [8.202, 10.31, 19.018], [9.261, 1.342, 18.22], [6.486, 6.343, 21.458], [5.824, 10.131, 17.41], [1.236, 6.342, 21.46], [8.078, 2.851, 18.816], [10.605, 1.103, 19.876], [3.634, 1.099, 23.464], [9.208, 2.84, 21.65], [4.828, 4.685, 15.252], [1.197, 8.092, 23.421], [1.193, 1.097, 23.415], [7.358, 7.924, 18.962], [2.675, 7.648, 16.64], [5.019, 8.228, 19.871], [10.324, 1.092, 21.94], [2.73, 3.566, 18.132], [2.217, 4.311, 14.67], [7.495, 3.428, 14.689], [6.871, 9.978, 15.731], [8.36, 8.993, 16.406], [10.486, 7.455, 14.054], [4.03, 0.934, 17.475], [8.728, 4.939, 13.051], [0.034, 6.026, 12.399], [1.91, 10.606, 15.123], [7.19, 6.019, 12.324], [3.961, 5.547, 12.982], [8.758, 5.195, 16.548], [5.872, 6.465, 19.008], [8.235, 1.328, 16.47], [2.619, 1.762, 16.019], [8.102, 10.714, 14.263], [3.434, 1.687, 12.081], [4.273, 2.959, 13.614], [9.332, 2.921, 12.746], [9.124, 8.486, 13.06], [4.561, 7.095, 17.398]]}, "run_times": ["melt and quench of 2 cells with the learned potential PET-MAD, 64 runs (166 atoms): 2,047 to 6,101 s each on 4 vCPUs (AMD EPYC, Intel Xeon).", "r²SCAN relaxation, 128 runs (166 atoms): 127 to 1,337 s each on 16 vCPUs (AMD EPYC, Intel Xeon).", "HSE06 single point, 4 runs (166 atoms): 655 to 1,292 s each on 16 vCPUs (AMD EPYC, Intel Xeon)."]}